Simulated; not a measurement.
{"formula": "K2Cu2TiS4", "space_group": "P4_2/mcm", "property": "electric field gradients and quadrupole couplings", "method": {"name": "r²SCAN", "program": "dft", "known_error": "In our tests on 74 crystals, 83 quadrupole couplings of various elements lay typically 10% from the measured ones, and within 25% four times in five, though small ones can be far off."}, "notes": ["The gradients are for atoms at rest. Vzz is the tensor's principal value of largest size. A coupling is the size of eQVzz/h, for the isotope's tabulated quadrupole moment Q (Stone, IAEA, INDC(NDS)-0833, 2021).", "The remaining notes are on the crystal's structure and ground state.", "r²SCAN puts Cu's and Ag's filled d levels too high, so such a compound's gap is typically 0.6 to 1.1 eV too narrow, and can close."], "caution": "Some of these results are doubtful; see the notes after them.", "structure": {"cell": {"a": 5.532, "c": 12.866}, "sites": [["K", "4i", 0.2589, 0.2589, 0], ["Cu", "4e", 0, 0.5, 0.25], ["Ti", "2b", 0, 0, 0.25], ["S", "8o", 0.2398, 0.2398, 0.3498]], "relaxed_in": "r²SCAN", "starting_structure": "a calculated one from the Materials Project"}, "values": {"sites": {"K": {"Vzz_1e21_V_per_m2": -0.65, "asymmetry": 0.81, "isotope": "39K", "quadrupole_coupling_size_MHz": 0.953, "highest_NQR_line_MHz": 0.526}, "Cu": {"Vzz_1e21_V_per_m2": 1.74, "asymmetry": 0.41, "Vzz_axis": "along c", "isotope": "63Cu", "quadrupole_coupling_size_MHz": 9.26, "highest_NQR_line_MHz": 4.76}, "Ti": {"Vzz_1e21_V_per_m2": 1.23, "asymmetry": 0.0, "isotope": "49Ti", "quadrupole_coupling_size_MHz": 7.33, "highest_NQR_line_MHz": 1.57}, "S": {"Vzz_1e21_V_per_m2": 5.29, "asymmetry": 0.43, "isotope": "33S", "quadrupole_coupling_size_MHz": 8.88, "highest_NQR_line_MHz": 4.58}}}, "ground_state": {"method": "r²SCAN", "program": "dft", "energy_above_hull_meV_per_atom": 0, "magnetic_order": "none"}, "notes_on_the_results": {"notes": ["By Löwdin's projections, Cu's d orbitals hold 9.75 electrons, and dxy + dx²−y² − (dxz + dyz)/2 − dz² is −0.01, with z along the axis of Vzz. These counts move charge from anions to cations, so they compare only between sites with like neighbours, and to about 0.03 electron. A positive imbalance makes Vzz more positive, but uneven p orbitals, which aren't counted, often outweigh it.", "Where the asymmetry is near 1, Vzz's sign and axis say little."]}, "run_times": {"this_property": ["r²SCAN single point with electric field gradients (18 atoms, 100 k-points): 10 s on 4 vCPUs (AMD EPYC).", "r²SCAN single point (18 atoms, 100 k-points): 16 s on 4 vCPUs (AMD EPYC).", "Together these used 1.7 vCPU-minutes."]}}